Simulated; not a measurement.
{"formula": "ScVRu2", "space_group": "P4/mmm", "property": "orbital make-up of the electronic states", "method": {"name": "r²SCAN, with Löwdin's projections of the states", "program": "our DFT code", "known_error": "In our tests on 61 crystals, our DFT code and VASP agreed within 0.05 eV on a centre and 1 point on a share nine times in ten, but another choice of orbitals often changes a share by 10 to 60% of itself, and typically moves a centre by 0.1 eV, or by 0.3 for an early metal's d and 0.7 for a metal's p."}, "notes": ["Our DFT code projects the states on free atoms' orbitals, made orthogonal by Löwdin's method, and our own script averages over energy, so counts and shares are approximate.", "A shell's centre is the mean energy of the middle 80% of its filled states, over all its element's atoms, and its marks are the means around their 10% and 90% points. Its count includes its share of the bonds, so a formally empty shell has one too.", "Energies are from the Fermi level, and states are counted down to −12 eV, or −17 for Sc 3d and V 3d. A shell may have gaps between its marks, so its centre is a mean and needn't be a level. Weight in a distant band can pull a mark far out, and the centre too.", "Densities of states are of both spins, and are converged to about 5%, except beside narrow peaks and in dips. Those at the Fermi level are averaged over about 0.1 eV, so beside a steep edge they take in its tail.", "The rest of the states lies in shells that aren't named, such as most elements' outer s, or in no orbital, as between the atoms. Most metals' empty p shells aren't projected on, so their neighbours' counts and shares take in part of that weight.", "The d shell of Sc is wide enough to take in part of the neighbours' states, so its weight in the filled states and at the Fermi level can be too high."], "caution": "The crystal's structure or ground state is in some doubt; see the notes after the results.", "values": {"filled_shells": {"Sc 3d": {"electrons_per_atom": 1.9, "centre_eV": -2.5, "lower_mark_eV": -4.4, "upper_mark_eV": -0.9}, "V 3d": {"electrons_per_atom": 3.7, "centre_eV": -2.89, "lower_mark_eV": -4.6, "upper_mark_eV": -0.9}, "Ru 4d": {"electrons_per_atom": 7.4, "centre_eV": -2.96, "lower_mark_eV": -4.6, "upper_mark_eV": -1.4}}, "states_at_the_fermi_level_per_eV_per_atom": 0.29, "mean_states_per_eV_per_atom_in_ranges_from_the_fermi_level": {"−1.5 to 0 eV": 0.59, "−0.3 to 0 eV": 0.25, "0 to 0.3 eV": 0.49, "0 to 1.5 eV": 1.41}, "shares_at_the_fermi_level_percent": {"V 3d": 43, "Ru 4d": 29, "Sc 3d": 13, "the rest": 15}, "states_at_the_fermi_level_per_eV_per_atom_of_its_element": {"Sc 3d": 0.15, "V 3d": 0.5, "Ru 4d": 0.16}}, "structure": {"cell": {"a": 3.063, "c": 6.294}, "sites": [["Sc", "1a", 0, 0, 0], ["V", "1b", 0, 0, 0.5], ["Ru", "2h", 0.5, 0.5, 0.2723]], "relaxed_in": "r²SCAN", "starting_structure": "a calculated one from the Open Quantum Materials Database"}, "ground_state": {"method": "r²SCAN", "program": "our DFT code", "energy_above_hull_meV_per_atom": 0, "magnetic_order": "none"}, "notes_on_the_results": {"notes": ["Within 1.5 eV of the Fermi level the density of states, per eV and atom and averaged over about 0.1 eV, is highest (2.19) at +0.85 eV. Within 1.5 eV of the Fermi level it is lowest (0.22) at −0.10 eV.", "The remaining notes are on the crystal's structure and ground state.", "Learned potentials relaxed some other structures of this formula and put them higher, and DFT didn't calculate them, so one may still be lower."]}, "run_times": {"this_property": ["Our DFT code, r²SCAN single point with density of states (4 atoms, 864 k-points, 4,851-point k-mesh for the density of states): 21 s on 4 vCPUs (AMD EPYC)."]}}